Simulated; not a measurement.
{"material": "amorphous SiO₂/largely crystalline HfO₂ with an oxide layer of 50% La and 50% Pr", "family": "dipole layers between amorphous silica and largely crystalline hafnia", "design": {"dopant": "Pr", "codopant": "La", "share": 50}, "added_cations_1e14_per_cm2": {"La": 3.63, "Pr": 3.63}, "method": "Learned potentials made this structure. NEP89 quenched the two films, and PET-MAD relaxed them, and then, with every mass set to 25 u, melted the middle of the stack at 5000 K, held it at 3200 K for 4.5 ps, cooled it to 1400 K in 9 ps and then to 100 K, and relaxed it. r²SCAN in our DFT code at 500 eV (PAW, Γ point, dipole correction) then relaxed it for up to 12 steps, towards 0.12 eV/Å. Atoms tagged 0 stayed where the potentials put them, and those tagged 2 moved as one body. The undoped stacks' and crystalline oxides' values were calculated beforehand in our DFT code, with the same PAW files. A threshold shift is the vacuum step of a blank, which is the same stack with a layer of HfO₂, less this stack's. The learned potential is poor for open 4f shells, so it melted La in place of Pr, and only the DFT relaxation tells the two apart. There Pr is trivalent, with its 4f electrons held in the core, so their levels are left out of the gap.", "check_against_measurements": "This method missed its check: for six elements, differences between mean shifts were 0.32 V off, where 0.25 was allowed and predicting no change gives 0.44. That supports a large change's direction, and not its size. The other quantities are unchecked. No measured shift was compared for Pr.", "limits": "There is no silicon channel, gate metal or fixed charge, and the layer was put at the interface by hand. The potentials have no explicit long-range electrostatics. PET-MAD's energies favour large dipoles more than r²SCAN's do, so it probably exaggerates differences between layers. The slab's free faces can set its gap. The melt's height is fixed by an assumed volume for each oxide, which the added thickness mostly repeats.", "note": "This is one small glass. Its step scatters from glass to glass by 0.6 to 1.2 V, depending on the layer, so only the mean of many is a prediction. A state's shares are as our DFT code divides it among the atoms, and another division would give other shares.", "caution": "Some of these results are doubtful; see the notes after them.", "zero_of_the_shifts": "The blank only adds HfO₂ to HfO₂, which should shift nothing, yet its vacuum step lies 0.26 ± 0.05 V from that of the stack with no layer, for an unknown cause. So the zero of these shifts is unsure by about that much, and those from the blank were mostly more negative than the measured ones.", "threshold_shift_of_all_cells_V": {"mean": -0.665, "standard_error": 0.074, "cells": 126, "mean_from_the_stack_with_no_layer": -0.4}, "r2SCAN": {"vacuum_step_hafnia_less_silica_eV": -2.178, "slab_gap_eV": 3.734, "highest_filled_state_shares": {"O": 0.95, "Si": 0.02, "Hf": 0.0, "La": 0.0, "Pr": 0.02}, "lowest_empty_state_shares": {"O": 0.39, "Si": 0.0, "Hf": 0.6, "La": 0.0, "Pr": 0.0}, "threshold_shift_V": 0.607, "largest_force_left_eV_per_angstrom": 0.783, "dopants": {"La": {"effective_coordination_number": 5.67, "oxygen_bond_angstrom": 2.412, "share_of_its_oxygens_on_Si": 0.25, "share_of_its_oxygens_on_Hf": 0.67}, "Pr": {"effective_coordination_number": 5.12, "oxygen_bond_angstrom": 2.401, "share_of_its_oxygens_on_Si": 0.47, "share_of_its_oxygens_on_Hf": 0.53}}, "Si_O_Si_bridges": 41, "oxygens_on_one_Si": 14, "O_O_bonds": 0}, "structure_from_the_learned_potentials": {"cell_angstrom": [10.5, 10.5, 29.0], "elements": "O Si Si O O Si Si O O Si O O O O O O Si Si O O O O O Si O O O O O Si O O Si Si Si O O O O O Si O Si O O Si O Si O O O O O O Si Si Si O Si O Si O O O O O Si Si Si O O O O O O O Hf O O Hf Hf O Hf O Hf O O Hf O O O Hf O O Hf O Hf O O Hf O O O O Hf O O O Hf Hf O O O Hf O Hf O Hf O O O Hf O Hf O Hf O O O Hf O O Hf O O Hf O Hf O O O Hf O O O La O O O Pr O O O La O La Pr O O O La Pr O Pr", "tags": "01110110100100100000110011110000010110001101001101000110001101001101100012212112121121211212222111121122221221122221211121122112121112212211212211111111111111111111", "positions_angstrom": [[3.617, 1.126, 7.224], [8.375, 1.468, 11.84], [9.519, 7.542, 15.962], [8.304, 1.049, 10.249], [2.63, 7.328, 5.397], [6.895, 6.29, 11.623], [1.502, 1.624, 10.728], [6.095, 4.151, 5.634], [8.15, 6.614, 10.695], [1.507, 3.139, 6.02], [9.418, 0.23, 5.851], [2.102, 8.311, 9.931], [2.141, 4.634, 5.781], [0.182, 6.115, 5.843], [6.004, 2.928, 10.042], [10.441, 2.784, 5.687], [6.279, 2.517, 5.824], [1.749, 6.162, 6.173], [7.219, 9.412, 6.702], [8.988, 1.961, 7.774], [4.536, 8.372, 10.954], [9.098, 2.926, 12.035], [2.459, 2.173, 5.123], [8.832, 9.543, 6.803], [4.444, 2.843, 12.301], [8.645, 6.167, 15.912], [1.614, 8.429, 12.644], [1.271, 1.025, 18.108], [9.32, 8.074, 6.407], [2.61, 7.685, 8.492], [4.846, 8.746, 6.164], [6.202, 2.205, 7.423], [6.778, 5.261, 6.624], [1.754, 8.261, 14.343], [9.443, 6.507, 6.779], [0.28, 1.143, 9.771], [6.85, 1.827, 12.313], [1.699, 2.822, 7.614], [9.465, 6.393, 8.41], [7.808, 2.2, 5.372], [10.358, 3.93, 11.816], [5.677, 6.201, 10.522], [3.26, 8.761, 5.94], [10.041, 4.771, 10.457], [5.09, 1.649, 5.107], [9.194, 1.832, 6.149], [2.77, 1.733, 9.722], [1.538, 7.464, 11.274], [9.324, 9.931, 8.302], [6.775, 4.839, 12.281], [3.969, 6.852, 8.806], [2.619, 8.9, 7.418], [6.53, 4.688, 8.124], [0.017, 7.294, 10.798], [5.547, 2.096, 11.368], [3.077, 2.262, 8.251], [6.088, 8.315, 7.07], [6.265, 6.781, 6.58], [9.561, 6.253, 10.029], [1.183, 3.033, 11.473], [3.602, 1.123, 5.593], [2.049, 0.625, 11.883], [8.343, 5.433, 6.28], [1.749, 6.509, 7.78], [3.138, 7.438, 14.488], [9.063, 0.45, 12.842], [5.746, 3.326, 8.501], [9.352, 0.914, 9.016], [5.097, 7.49, 9.751], [5.972, 8.356, 8.702], [3.092, 10.142, 5.09], [4.138, 3.494, 8.351], [8.633, 8.9, 15.75], [0.324, 7.846, 21.886], [0.372, 9.597, 23.841], [6.833, 9.564, 20.333], [1.738, 9.595, 22.366], [5.556, 5.679, 14.694], [6.406, 2.586, 20.06], [6.987, 2.588, 22.385], [0.288, 7.822, 19.702], [5.576, 0.843, 21.896], [3.714, 9.939, 11.758], [6.531, 4.762, 17.982], [9.579, 4.339, 23.477], [9.276, 4.434, 18.016], [8.431, 9.593, 23.907], [10.49, 4.266, 19.686], [1.775, 7.63, 18.323], [8.098, 4.338, 22.098], [9.687, 7.663, 17.644], [6.987, 6.089, 22.384], [3.174, 9.593, 23.901], [8.433, 6.092, 23.906], [1.738, 2.594, 22.364], [6.772, 0.431, 18.062], [5.792, 7.866, 19.769], [0.402, 7.44, 15.045], [9.437, 2.456, 19.657], [6.99, 9.59, 22.38], [1.455, 2.612, 20.226], [1.401, 4.342, 18.137], [5.617, 2.588, 23.857], [5.572, 4.338, 21.898], [1.737, 6.095, 22.366], [2.853, 7.846, 22.082], [6.26, 3.189, 15.692], [8.102, 7.84, 22.093], [9.577, 7.841, 23.476], [5.627, 4.489, 19.773], [6.94, 6.074, 20.203], [5.573, 7.834, 21.898], [8.432, 2.588, 23.91], [9.579, 0.842, 23.475], [5.618, 6.087, 23.857], [4.645, 4.414, 15.987], [0.322, 4.344, 21.885], [5.638, 0.646, 19.702], [6.98, 7.841, 18.076], [9.259, 2.97, 15.454], [0.374, 2.594, 23.842], [2.617, 2.577, 18.396], [3.824, 4.012, 19.153], [4.32, 4.342, 23.479], [5.617, 9.591, 23.848], [2.809, 5.871, 18.677], [1.454, 6.021, 20.279], [2.856, 0.843, 22.08], [9.528, 9.59, 19.423], [4.32, 7.842, 23.479], [4.551, 9.252, 19.147], [1.273, 2.176, 14.675], [0.123, 0.864, 19.769], [2.852, 4.347, 22.083], [0.373, 6.092, 23.843], [8.283, 9.57, 17.811], [0.326, 0.848, 21.885], [4.322, 0.841, 23.477], [1.476, 9.596, 20.184], [9.227, 0.632, 17.098], [8.104, 0.841, 22.09], [8.16, 6.072, 18.238], [3.175, 2.594, 23.893], [3.175, 6.096, 23.898], [9.497, 6.194, 19.794], [2.7, 9.689, 17.958], [3.476, 2.7, 16.595], [4.42, 6.37, 19.754], [4.965, 0.656, 10.944], [5.41, 7.949, 14.567], [3.876, 1.168, 18.995], [3.284, 4.166, 14.487], [2.37, 6.136, 11.528], [3.351, 1.724, 14.285], [3.738, 5.902, 16.952], [7.916, 2.579, 17.449], [7.734, 4.317, 14.267], [4.367, 9.982, 13.573], [6.551, 7.402, 12.753], [10.444, 4.741, 13.206], [4.12, 5.154, 12.565], [10.086, 0.624, 14.868], [1.722, 9.698, 15.106], [0.768, 4.244, 15.333]]}, "structure_after_r2SCAN": {"cell_angstrom": [10.5, 10.5, 29.0], "elements": "O Si Si O O Si Si O O Si O O O O O O Si Si O O O O O Si O O O O O Si O O Si Si Si O O O O O Si O Si O O Si O Si O O O O O O Si Si Si O Si O Si O O O O O Si Si Si O O O O O O O Hf O O Hf Hf O Hf O Hf O O Hf O O O Hf O O Hf O Hf O O Hf O O O O Hf O O O Hf Hf O O O Hf O Hf O Hf O O O Hf O Hf O Hf O O O Hf O O Hf O O Hf O Hf O O O Hf O O O La O O O Pr O O O La O La Pr O O O La Pr O Pr", "tags": "01110110100100100000110011110000010110001101001101000110001101001101100012212112121121211212222111121122221221122221211121122112121112212211212211111111111111111111", "positions_angstrom": [[3.617, 1.126, 7.224], [8.396, 1.325, 11.776], [9.701, 7.354, 15.558], [8.254, 0.957, 10.192], [2.63, 7.328, 5.397], [6.925, 6.21, 11.537], [1.528, 1.549, 10.698], [6.095, 4.151, 5.634], [8.171, 6.691, 10.673], [1.507, 3.139, 6.02], [9.418, 0.23, 5.851], [2.122, 8.304, 9.921], [2.141, 4.634, 5.781], [0.182, 6.115, 5.843], [6.046, 2.798, 9.982], [10.441, 2.784, 5.687], [6.279, 2.517, 5.824], [1.749, 6.162, 6.173], [7.219, 9.412, 6.702], [8.988, 1.961, 7.774], [4.587, 8.294, 10.959], [9.165, 2.762, 11.921], [2.459, 2.173, 5.123], [8.832, 9.543, 6.803], [4.551, 2.965, 12.21], [8.8, 6.0, 15.495], [1.772, 8.359, 12.521], [1.609, 0.818, 17.474], [9.32, 8.074, 6.407], [2.61, 7.685, 8.492], [4.846, 8.746, 6.164], [6.202, 2.205, 7.423], [6.778, 5.261, 6.624], [1.921, 8.008, 14.161], [9.443, 6.507, 6.779], [0.266, 1.124, 9.768], [6.905, 1.794, 12.299], [1.699, 2.822, 7.614], [9.465, 6.393, 8.41], [7.808, 2.2, 5.372], [10.364, 3.839, 11.697], [5.712, 6.14, 10.429], [3.26, 8.761, 5.94], [9.993, 4.718, 10.386], [5.09, 1.649, 5.107], [9.194, 1.832, 6.149], [2.795, 1.681, 9.702], [1.576, 7.371, 11.184], [9.324, 9.931, 8.302], [6.923, 4.696, 12.006], [3.969, 6.852, 8.806], [2.619, 8.9, 7.418], [6.53, 4.688, 8.124], [0.044, 7.237, 10.782], [5.592, 2.067, 11.349], [3.077, 2.262, 8.251], [6.088, 8.315, 7.07], [6.265, 6.781, 6.58], [9.555, 6.23, 10.011], [1.229, 2.988, 11.412], [3.602, 1.123, 5.593], [2.063, 0.533, 11.843], [8.343, 5.433, 6.28], [1.749, 6.509, 7.78], [3.285, 7.164, 14.268], [9.085, 0.257, 12.718], [5.746, 3.326, 8.501], [9.346, 0.902, 9.0], [5.122, 7.452, 9.726], [5.972, 8.356, 8.702], [3.092, 10.142, 5.09], [4.138, 3.494, 8.351], [8.894, 8.763, 15.448], [0.689, 7.557, 21.249], [0.737, 9.308, 23.204], [7.182, 9.226, 19.631], [2.103, 9.306, 21.729], [5.833, 5.316, 14.488], [6.715, 2.297, 19.436], [7.352, 2.3, 21.748], [0.632, 7.554, 19.113], [5.941, 0.554, 21.259], [3.7, 9.748, 11.85], [6.95, 4.467, 17.46], [9.944, 4.051, 22.84], [9.737, 4.217, 17.356], [8.796, 9.304, 23.269], [10.901, 4.022, 19.09], [2.079, 7.371, 17.661], [8.463, 4.05, 21.461], [9.945, 7.424, 17.229], [7.352, 5.801, 21.747], [3.539, 9.304, 23.264], [8.798, 5.804, 23.269], [2.103, 2.306, 21.727], [6.997, 0.148, 17.453], [6.0, 7.527, 19.14], [0.568, 7.137, 14.68], [9.801, 2.286, 19.155], [7.355, 9.302, 21.743], [1.834, 2.407, 19.61], [1.86, 4.142, 17.514], [5.982, 2.3, 23.22], [5.936, 4.049, 21.261], [2.102, 5.806, 21.729], [3.218, 7.557, 21.445], [6.457, 2.884, 15.381], [8.466, 7.552, 21.456], [9.942, 7.553, 22.839], [5.95, 4.223, 19.186], [7.262, 5.799, 19.6], [5.938, 7.545, 21.261], [8.797, 2.3, 23.273], [9.944, 0.553, 22.838], [5.983, 5.798, 23.22], [4.973, 4.104, 15.864], [0.686, 4.055, 21.248], [5.901, 0.35, 19.116], [7.229, 7.513, 17.492], [9.369, 2.548, 15.126], [0.739, 2.306, 23.205], [2.963, 2.288, 17.83], [4.369, 3.849, 18.021], [4.685, 4.054, 22.842], [5.981, 9.302, 23.21], [3.195, 5.713, 18.021], [1.86, 5.764, 19.649], [3.22, 0.554, 21.443], [9.805, 9.21, 19.126], [4.685, 7.553, 22.842], [4.862, 8.982, 18.518], [1.448, 1.979, 14.53], [0.341, 0.566, 19.036], [3.216, 4.058, 21.445], [0.738, 5.804, 23.206], [8.479, 9.259, 17.583], [0.691, 0.56, 21.247], [4.686, 0.553, 22.84], [1.8, 9.332, 19.508], [9.619, 0.338, 17.155], [8.469, 0.552, 21.453], [8.52, 5.781, 17.721], [3.54, 2.305, 23.256], [3.54, 5.807, 23.261], [9.858, 5.871, 19.282], [2.976, 9.478, 17.309], [3.976, 2.073, 16.15], [4.685, 5.984, 19.37], [4.89, 0.627, 11.158], [5.585, 7.574, 14.784], [4.116, 0.939, 18.681], [3.386, 4.114, 14.584], [2.363, 6.026, 11.432], [3.546, 1.637, 13.983], [4.539, 6.157, 16.616], [8.162, 2.294, 17.063], [7.867, 4.035, 13.914], [4.348, 9.737, 13.664], [6.477, 7.194, 12.742], [10.347, 4.647, 13.09], [4.164, 5.221, 12.583], [10.292, 0.412, 14.634], [1.788, 9.376, 15.02], [0.779, 4.019, 15.13]]}, "notes_on_the_results": {"known_limit": "Where our DFT code holds a lanthanide's 4f shell in the core, it uses pslibrary's PAW files with an added f projector. That projector was set by agreement with VASP, so a repeat in VASP isn't wholly independent. "}, "run_times": ["melt and quench of 2 cells with the learned potential PET-MAD, 64 runs (164 atoms): 2,612 to 6,873 s each on 4 vCPUs (AMD EPYC, Intel Xeon).", "r²SCAN relaxation in our DFT code, 126 runs (164 atoms): 172 to 1,145 s each on 16 vCPUs (AMD EPYC, Intel Xeon).", "HSE06 single point in our DFT code, 4 runs (164 atoms): 485 to 807 s each on 16 vCPUs (AMD EPYC, Intel Xeon)."]}